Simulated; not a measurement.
{"material": "amorphous SiO₂/largely crystalline HfO₂ with an oxide layer of 75% Sc and 25% Sm", "family": "dipole layers between amorphous silica and largely crystalline hafnia", "design": {"dopant": "Sm", "codopant": "Sc", "share": 75}, "added_cations_1e14_per_cm2": {"Sc": 5.44, "Sm": 1.81}, "method": "Learned potentials made this structure. NEP89 quenched the two films, and PET-MAD relaxed them, and then, with every mass set to 25 u, melted the middle of the stack at 5000 K, held it at 3200 K for 4.5 ps, cooled it to 1400 K in 9 ps and then to 100 K, and relaxed it. r²SCAN in our DFT code at 500 eV (PAW, Γ point, dipole correction) then relaxed it for up to 12 steps, towards 0.12 eV/Å. Atoms tagged 0 stayed where the potentials put them, and those tagged 2 moved as one body. The undoped stacks' and crystalline oxides' values were calculated beforehand in our DFT code, with the same PAW files. A threshold shift is the vacuum step of a blank, which is the same stack with a layer of HfO₂, less this stack's. The learned potential is poor for open 4f shells, so it melted Y in place of Sm, and only the DFT relaxation tells the two apart. There Sm is trivalent, with its 4f electrons held in the core, so their levels are left out of the gap.", "check_against_measurements": "This method missed its check: for six elements, differences between mean shifts were 0.32 V off, where 0.25 was allowed and predicting no change gives 0.44. That supports a large change's direction, and not its size. The other quantities are unchecked. Measured with Sc alone, in other stacks: −0.05 V for a whole film of its oxide, with fixed charge taken out (Adachi et al., ECS Transactions 11(4), 157, 2007). No measured shift was compared for Sm.", "limits": "There is no silicon channel, gate metal or fixed charge, and the layer was put at the interface by hand. The potentials have no explicit long-range electrostatics. PET-MAD's energies favour large dipoles more than r²SCAN's do, so it probably exaggerates differences between layers. The slab's free faces can set its gap. The melt's height is fixed by an assumed volume for each oxide, which the added thickness mostly repeats.", "note": "This is one small glass. Its step scatters from glass to glass by 0.6 to 1.2 V, depending on the layer, so only the mean of many is a prediction. A state's shares are as our DFT code divides it among the atoms, and another division would give other shares.", "caution": "Some of these results are doubtful; see the notes after them.", "zero_of_the_shifts": "The blank only adds HfO₂ to HfO₂, which should shift nothing, yet its vacuum step lies 0.26 ± 0.05 V from that of the stack with no layer, for an unknown cause. So the zero of these shifts is unsure by about that much, and those from the blank were mostly more negative than the measured ones. This layer's mean shift is negative from the blank and positive from the stack with no layer, so the calculation doesn't show which way it moves a threshold.", "threshold_shift_of_all_cells_V": {"mean": -0.193, "standard_error": 0.064, "cells": 128, "mean_from_the_stack_with_no_layer": 0.072}, "r2SCAN": {"vacuum_step_hafnia_less_silica_eV": 0.009, "slab_gap_eV": 3.482, "highest_filled_state_shares": {"O": 0.95, "Si": 0.0, "Hf": 0.04, "Sc": 0.01, "Sm": 0.0}, "lowest_empty_state_shares": {"O": 0.55, "Si": 0.45, "Hf": 0.0, "Sc": 0.0, "Sm": 0.0}, "threshold_shift_V": -1.617, "largest_force_left_eV_per_angstrom": 0.206, "dopants": {"Sc": {"effective_coordination_number": 4.87, "oxygen_bond_angstrom": 2.067, "share_of_its_oxygens_on_Si": 0.28, "share_of_its_oxygens_on_Hf": 0.76}, "Sm": {"effective_coordination_number": 5.74, "oxygen_bond_angstrom": 2.33, "share_of_its_oxygens_on_Si": 0.6, "share_of_its_oxygens_on_Hf": 0.6}}, "Si_O_Si_bridges": 41, "oxygens_on_one_Si": 14, "O_O_bonds": 0}, "structure_from_the_learned_potentials": {"cell_angstrom": [10.5, 10.5, 29.0], "elements": "O O O Si O Si O Si O O O Si Si O Si O Si O O Si O O O Si Si O O O Si Si O Si O Si O Si O Si O Si O O Si O Si O O O O Si O O O O O O O O O O Si O Si O Si O O O O O Si O Hf Hf O Hf O O O O O O Hf O Hf Hf O Hf O Hf O O O O O Hf Hf Hf O O Hf O Hf O O O O Hf Hf O O O Hf O O O Hf O O Hf O O O Hf O O O O O O Hf O Hf O O O Hf O O Hf O O Hf O Sc O O O Sc O O Sm Sc Sc O O O O Sc Sc O Sm O O", "tags": "11101001101000111110100100000011100101010110010010110101001111001000111022211212212212111122111211121212112121212212112221222121211121221212122111111111111111111111", "positions_angstrom": [[2.56, 6.072, 10.099], [4.127, 1.643, 10.807], [5.005, 10.187, 9.736], [3.048, 6.274, 8.574], [6.528, 4.822, 12.251], [3.704, 4.766, 6.108], [3.866, 1.414, 7.619], [3.792, 0.041, 10.903], [8.952, 1.406, 12.412], [5.513, 8.206, 5.494], [6.858, 2.52, 11.456], [8.765, 9.824, 6.427], [5.03, 0.634, 8.436], [2.208, 0.648, 5.67], [1.191, 9.563, 11.843], [4.9, 9.714, 12.054], [5.602, 7.964, 8.817], [7.285, 10.373, 11.031], [8.683, 1.656, 9.845], [8.962, 6.721, 6.618], [3.734, 6.636, 12.425], [8.94, 5.704, 7.897], [10.147, 10.12, 5.582], [2.3, 6.527, 11.662], [7.987, 1.631, 8.413], [7.657, 6.452, 5.647], [0.04, 3.918, 9.055], [5.44, 9.821, 7.544], [5.764, 9.775, 5.937], [8.961, 4.293, 8.694], [2.59, 10.44, 12.101], [6.399, 9.155, 11.57], [0.951, 1.55, 9.004], [3.611, 1.467, 6.019], [2.461, 5.691, 5.506], [7.248, 8.867, 14.519], [8.666, 0.412, 7.616], [0.648, 2.763, 16.279], [1.766, 6.825, 7.752], [1.24, 10.484, 9.177], [6.324, 6.992, 7.691], [7.876, 4.484, 9.906], [3.849, 3.242, 10.742], [6.371, 1.542, 8.486], [6.106, 6.777, 6.086], [9.236, 0.778, 19.01], [8.414, 3.063, 7.764], [5.112, 5.533, 5.683], [2.736, 10.149, 9.654], [1.471, 6.856, 6.143], [6.333, 8.09, 10.24], [0.378, 9.929, 10.461], [4.819, 0.511, 5.342], [3.607, 3.753, 12.262], [8.879, 8.308, 7.023], [5.181, 3.983, 10.098], [3.632, 4.993, 7.729], [3.628, 3.132, 5.696], [1.602, 8.002, 11.745], [0.828, 2.747, 11.465], [7.964, 1.309, 11.232], [7.165, 8.546, 12.869], [1.202, 9.896, 6.089], [1.726, 8.403, 5.609], [6.628, 4.064, 10.846], [1.096, 9.805, 7.693], [4.09, 7.516, 8.772], [7.354, 10.024, 5.61], [1.763, 2.317, 17.414], [2.6, 3.438, 9.725], [1.047, 2.923, 9.886], [10.402, 6.494, 5.876], [4.044, 9.369, 23.224], [9.301, 9.364, 23.236], [5.191, 0.616, 23.658], [2.983, 9.543, 19.588], [2.254, 6.317, 17.615], [0.265, 2.364, 21.839], [1.636, 7.885, 19.964], [5.516, 5.868, 21.839], [5.187, 4.119, 23.653], [0.214, 4.322, 16.33], [4.04, 5.866, 23.223], [8.047, 2.365, 21.653], [4.453, 0.061, 14.238], [1.382, 0.616, 22.121], [8.264, 10.089, 14.95], [2.178, 5.808, 19.561], [7.08, 7.003, 19.567], [8.691, 5.543, 19.524], [0.268, 9.366, 21.841], [8.042, 5.868, 21.652], [4.705, 9.188, 18.374], [6.816, 4.205, 20.008], [7.069, 9.728, 17.387], [1.377, 7.615, 22.117], [6.514, 3.266, 13.627], [5.666, 0.547, 17.979], [3.941, 6.962, 19.39], [2.751, 0.621, 23.597], [2.607, 2.529, 19.441], [10.444, 7.611, 23.651], [4.208, 5.648, 14.085], [5.186, 7.617, 23.655], [5.352, 1.687, 13.719], [6.428, 0.843, 19.907], [8.005, 0.617, 23.614], [3.928, 7.558, 17.354], [4.041, 2.366, 23.226], [4.483, 0.767, 16.222], [2.79, 5.863, 21.634], [7.114, 2.049, 17.613], [1.378, 4.114, 22.119], [2.796, 9.377, 21.636], [1.08, 2.349, 14.751], [5.522, 9.369, 21.844], [7.966, 2.17, 19.526], [5.704, 4.572, 14.835], [2.747, 4.118, 23.592], [9.299, 2.362, 23.236], [0.262, 5.863, 21.836], [2.678, 4.581, 14.646], [8.002, 7.617, 23.609], [6.632, 4.117, 22.135], [10.444, 4.113, 23.654], [3.741, 4.235, 19.219], [2.794, 2.364, 21.635], [9.708, 1.985, 16.513], [2.748, 7.618, 23.587], [1.723, 0.609, 20.014], [7.372, 7.631, 17.47], [9.082, 3.704, 18.843], [9.296, 5.862, 23.235], [8.175, 3.001, 14.598], [8.001, 4.116, 23.609], [8.051, 9.374, 21.653], [8.989, 0.013, 17.251], [10.448, 0.614, 23.656], [3.753, 0.98, 18.708], [6.636, 0.618, 22.138], [2.242, 9.1, 17.723], [5.521, 2.367, 21.845], [6.631, 7.618, 22.136], [0.04, 6.192, 19.098], [2.55, 0.441, 16.747], [8.251, 5.811, 17.566], [1.33, 4.003, 20.045], [5.681, 9.202, 14.823], [1.722, 3.647, 12.996], [3.499, 6.973, 15.422], [0.312, 10.254, 16.219], [8.342, 3.806, 16.637], [1.578, 5.751, 15.825], [5.456, 5.637, 19.334], [9.227, 8.576, 17.888], [5.59, 6.509, 17.406], [2.668, 9.976, 14.966], [0.3, 9.794, 13.181], [0.518, 7.808, 17.97], [0.964, 8.977, 14.895], [7.582, 7.603, 15.459], [9.69, 1.133, 14.257], [1.317, 5.494, 12.417], [0.485, 7.36, 15.901]]}, "structure_after_r2SCAN": {"cell_angstrom": [10.5, 10.5, 29.0], "elements": "O O O Si O Si O Si O O O Si Si O Si O Si O O Si O O O Si Si O O O Si Si O Si O Si O Si O Si O Si O O Si O Si O O O O Si O O O O O O O O O O Si O Si O Si O O O O O Si O Hf Hf O Hf O O O O O O Hf O Hf Hf O Hf O Hf O O O O O Hf Hf Hf O O Hf O Hf O O O O Hf Hf O O O Hf O O O Hf O O Hf O O O Hf O O O O O O Hf O Hf O O O Hf O O Hf O O Hf O Sc O O O Sc O O Sm Sc Sc O O O O Sc Sc O Sm O O", "tags": "11101001101000111110100100000011100101010110010010110101001111001000111022211212212212111122111211121212112121212212112221222121211121221212122111111111111111111111", "positions_angstrom": [[2.54, 6.042, 10.09], [3.916, 1.618, 10.865], [5.014, 10.289, 9.777], [3.048, 6.274, 8.574], [6.438, 4.639, 12.26], [3.704, 4.766, 6.108], [3.866, 1.414, 7.619], [3.735, -0.006, 10.925], [9.046, 1.735, 12.3], [5.513, 8.206, 5.494], [6.701, 2.353, 11.367], [8.765, 9.824, 6.427], [5.03, 0.634, 8.436], [2.208, 0.648, 5.67], [1.069, 9.437, 11.824], [4.778, 9.59, 11.988], [5.599, 7.979, 8.794], [7.338, 10.304, 11.473], [8.632, 1.491, 9.844], [8.962, 6.721, 6.618], [3.729, 6.631, 12.392], [8.94, 5.704, 7.897], [10.147, 10.12, 5.582], [2.29, 6.461, 11.668], [7.987, 1.631, 8.413], [7.657, 6.452, 5.647], [0.04, 3.918, 9.055], [5.44, 9.821, 7.544], [5.764, 9.775, 5.937], [8.961, 4.293, 8.694], [2.486, 10.303, 12.138], [6.32, 9.052, 11.638], [0.999, 1.522, 8.946], [3.611, 1.467, 6.019], [2.461, 5.691, 5.506], [6.862, 8.483, 14.523], [8.666, 0.412, 7.616], [0.181, 2.428, 16.213], [1.766, 6.825, 7.752], [1.249, 10.452, 9.175], [6.324, 6.992, 7.691], [7.867, 4.393, 9.92], [3.798, 3.224, 10.725], [6.371, 1.542, 8.486], [6.106, 6.777, 6.086], [8.706, 0.474, 18.908], [8.414, 3.063, 7.764], [5.112, 5.533, 5.683], [2.73, 10.051, 9.664], [1.471, 6.856, 6.143], [6.354, 8.156, 10.184], [0.35, 9.888, 10.412], [4.819, 0.511, 5.342], [3.594, 3.744, 12.268], [8.879, 8.308, 7.023], [5.15, 3.906, 10.067], [3.632, 4.993, 7.729], [3.628, 3.132, 5.696], [1.467, 7.871, 11.711], [0.865, 2.674, 11.366], [7.962, 1.29, 11.282], [6.887, 8.166, 12.872], [1.202, 9.896, 6.089], [1.726, 8.403, 5.609], [6.596, 3.955, 10.84], [1.096, 9.805, 7.693], [4.09, 7.516, 8.772], [7.354, 10.024, 5.61], [1.26, 1.925, 17.354], [2.599, 3.466, 9.665], [1.074, 2.901, 9.809], [10.402, 6.494, 5.876], [3.475, 8.898, 23.093], [8.732, 8.893, 23.105], [4.622, 0.145, 23.527], [2.526, 9.049, 19.486], [1.756, 5.842, 17.483], [-0.305, 1.893, 21.708], [1.063, 7.422, 19.841], [4.947, 5.397, 21.708], [4.618, 3.647, 23.522], [-0.24, 3.99, 16.185], [3.471, 5.394, 23.092], [7.478, 1.893, 21.522], [3.956, -0.206, 14.156], [0.813, 0.145, 21.99], [8.097, 9.496, 14.915], [1.626, 5.349, 19.434], [6.457, 6.661, 19.591], [8.159, 5.158, 19.429], [-0.302, 8.894, 21.71], [7.473, 5.396, 21.521], [4.37, 8.701, 18.105], [6.25, 3.776, 19.892], [6.665, 9.474, 17.243], [0.807, 7.143, 21.986], [5.966, 2.994, 13.494], [5.164, 0.185, 17.815], [3.366, 6.62, 19.315], [2.181, 0.149, 23.466], [2.079, 2.066, 19.342], [9.875, 7.139, 23.52], [3.829, 5.356, 13.958], [4.617, 7.145, 23.524], [4.703, 1.494, 13.626], [5.886, 0.407, 19.76], [7.436, 0.145, 23.484], [3.417, 7.113, 17.233], [3.472, 1.894, 23.095], [3.934, 0.465, 16.117], [2.22, 5.391, 21.504], [6.458, 1.806, 17.535], [0.809, 3.643, 21.988], [2.226, 8.906, 21.505], [0.696, 2.006, 14.702], [4.953, 8.898, 21.713], [7.369, 1.817, 19.404], [5.349, 4.36, 14.751], [2.178, 3.646, 23.461], [8.729, 1.89, 23.105], [-0.308, 5.392, 21.705], [2.419, 4.144, 14.697], [7.432, 7.145, 23.478], [6.063, 3.645, 22.004], [9.874, 3.642, 23.523], [3.209, 3.802, 19.16], [2.225, 1.892, 21.504], [9.228, 1.658, 16.411], [2.178, 7.147, 23.456], [1.216, 0.104, 19.884], [6.711, 7.372, 17.564], [8.507, 3.347, 18.721], [8.727, 5.391, 23.104], [7.497, 2.434, 14.5], [7.431, 3.644, 23.478], [7.481, 8.902, 21.522], [8.604, -0.401, 17.205], [9.879, 0.142, 23.525], [3.242, 0.463, 18.612], [6.067, 0.146, 22.008], [1.798, 8.61, 17.649], [4.952, 1.895, 21.714], [6.062, 7.146, 22.005], [-0.475, 5.721, 18.968], [2.031, 0.006, 16.684], [7.686, 5.564, 17.556], [0.788, 3.524, 19.912], [5.404, 9.162, 14.686], [1.598, 3.347, 13.033], [3.031, 6.626, 15.292], [-0.038, 9.906, 16.234], [7.717, 3.521, 16.501], [1.157, 5.388, 15.655], [4.86, 5.22, 19.295], [8.718, 8.177, 17.865], [5.047, 6.018, 17.394], [2.226, 9.49, 14.909], [0.045, 9.611, 13.055], [0.0, 7.348, 17.874], [0.446, 8.645, 14.807], [6.873, 7.227, 15.523], [9.231, 0.823, 14.175], [1.458, 5.364, 12.552], [0.038, 6.999, 15.775]]}, "notes_on_the_results": {"known_limit": "Where our DFT code holds a lanthanide's 4f shell in the core, it uses pslibrary's PAW files with an added f projector. That projector was set by agreement with VASP, so a repeat in VASP isn't wholly independent. "}, "run_times": ["melt and quench of 2 cells with the learned potential PET-MAD, 64 runs (164 atoms): 2,531 to 5,647 s each on 4 vCPUs (AMD EPYC, Intel Xeon).", "r²SCAN relaxation in our DFT code, 128 runs (164 atoms): 131 to 772 s each on 16 vCPUs (AMD EPYC, Intel Xeon).", "HSE06 single point in our DFT code, 4 runs (164 atoms): 539 to 1,003 s each on 16 vCPUs (AMD EPYC, Intel Xeon)."]}